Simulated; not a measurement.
{"formula": "BaPtCuZn", "space_group": "R3m", "property": "Bader charges", "method": {"name": "r²SCAN, with Bader's analysis of the density", "program": "our DFT code", "known_error": "In our tests on over 100 crystals, our DFT code's and VASP's mean charges of an element differed by 0.01 e in the median, and by about 0.3 e at most, in perchlorates, where our DFT code's match a calculation with all the electrons."}, "notes": ["A Bader charge is not an oxidation state: in a salt it's usually smaller, and in an alloy it also counts how the atoms share the space.", "Our own script averages the atoms' charges, and gives any maximum of the density on a bond between two like atoms of a non-metal or metalloid to those atoms.", "Electrons between the atoms, as in an electride, count as an atom's unless the density has a maximum there.", "The values leave out spin–orbit coupling."], "values": {"mean_charges_e": {"Ba": 1.25, "Pt": -1.25, "Cu": -0.2, "Zn": 0.21}, "mean_basin_volumes_Å3": {"Ba": 29.2, "Pt": 27.4, "Cu": 18.3, "Zn": 17.2}}, "structure": {"cell": {"a": 4.388, "c": 16.592}, "sites": [["Ba", "3a", 0, 0, 0], ["Pt", "3a", 0, 0, 0.1925], ["Cu", "3a", 0, 0, 0.8152], ["Zn", "3a", 0, 0, 0.5066]], "relaxed_in": "r²SCAN", "starting_structure": "a calculated one from the Alexandria database"}, "ground_state": {"method": "r²SCAN", "program": "our DFT code", "energy_above_hull_meV_per_atom": 33, "magnetic_order": "none"}, "run_times": {"this_property": ["Our DFT code, r²SCAN single point with Bader charges (4 atoms, 2,560 k-points): 43 s on 4 vCPUs (AMD EPYC)."]}}